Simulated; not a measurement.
{"formula": "Ti2MoCu", "space_group": "P4/mmm", "property": "Bader charges", "method": {"name": "r²SCAN, with Bader's analysis of the density", "program": "our DFT code", "known_error": "In our tests on over 100 crystals, our DFT code's and VASP's mean charges of an element differed by 0.01 e in the median, and by about 0.3 e at most, in perchlorates, where our DFT code's match a calculation with all the electrons."}, "notes": ["A Bader charge is not an oxidation state: in a salt it's usually smaller, and in an alloy it also counts how the atoms share the space.", "Our own script averages the atoms' charges, and gives any maximum of the density on a bond between two like atoms of a non-metal or metalloid to those atoms.", "Electrons between the atoms, as in an electride, count as an atom's unless the density has a maximum there."], "structure": {"cell": {"a": 3.177, "c": 5.97}, "sites": [["Ti", "2g", 0, 0, 0.2443], ["Mo", "1c", 0.5, 0.5, 0], ["Cu", "1d", 0.5, 0.5, 0.5]], "relaxed_in": "r²SCAN", "starting_structure": "a calculated one from the Open Quantum Materials Database"}, "values": {"mean_charges_e": {"Ti": 1.15, "Mo": -1.17, "Cu": -1.13}, "mean_basin_volumes_Å3": {"Ti": 10.8, "Mo": 20.6, "Cu": 18.1}}, "ground_state": {"method": "r²SCAN", "program": "our DFT code", "energy_above_hull_meV_per_atom": 8, "magnetic_order": "none"}, "run_times": {"this_property": ["Our DFT code, r²SCAN single point with Bader charges (4 atoms, 3,468 k-points): 20 s on 4 vCPUs (AMD EPYC)."]}}